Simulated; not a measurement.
{"material": "Ge/Al₀.₅₆₂₅Ga₀.₄₃₇₅As₀.₇₅P₀.₂₅ on Ge(110)", "family": "junctions between semiconductors of different families", "design": {"substrate": "Ge", "face": "110", "first": "Ge", "second": "Al0.5625Ga0.4375As0.75P0.25"}, "junction": "Ge/Al₀.₅₆₂₅Ga₀.₄₃₇₅As₀.₇₅P₀.₂₅ on Ge(110)", "substrate": "Ge", "face": "110", "method": "VASP. Each layer is strained to the substrate's lattice and relaxed in r²SCAN+rVV10. Its band edges are HSE06's, plus the shift that spin–orbit coupling gives the valence edge in r²SCAN. A superlattice of the two, relaxed in r²SCAN, lines them up. An alloy's conduction edge is the centre of its lowest unfolded valley. Its valence edge comes from the centre of its cell's three top levels, split again by the standard three-band formula, with its parents' calculated splitting under this strain and the cell's own strength of spin–orbit coupling.", "check_against_measurements": {"summary": "Against 14 measured junctions between families, the barrier for holes missed by 0.38 eV on average and by up to 0.75. Ten have germanium or its tin alloy as one side, six of them from one laboratory, and all ten steps came out too large in size. Only two join a III–V to a II–VI, and both came out about 0.2 eV too small. The other two, with silicon and copper chloride, came out 0.6 eV too small, and silicon-rich layers were left out of these rules after that was seen. Ten were measured on (001), where the offset depends on the interface's make-up, and all were calculated on (110). Barriers for electrons missed by 0.34 on average, their changes were no better than predicting none, and the gaps weren't scored.", "properties": {"barrier for holes": {"bar": "missed, with values 0.38 eV off on average against a bar of 0.34, though its error in a change is 0.17 where predicting no change has 0.49", "least_change_taken_as_resolved": "0.65 eV"}}, "failed": {"barrier for electrons": "an error in a change of 0.34 eV, against a bar of 0.17 and 0.33 for predicting no change"}}, "limits": "The atoms are at rest and the interfaces abrupt. Each layer is taken as coherent and uniform, whether or not it could be grown so. This method's gaps are mostly too small, by up to about 0.3 eV in cubic III–V compounds, 0.5 in cubic II–VI ones and 0.9 in ZnO, so it can close a narrow gap that is really open. Real interfaces between families mix and dope each other, which is left out. Against the centre of the top levels in cells of 256 atoms, in r²SCAN without spin–orbit coupling, an alloy's valence edge was mostly within 0.04 eV, but up to 0.12 too low in alloys of very unlike anions, whose highest, partly localised level lay up to 0.18 above it. The small cell also mixes the valleys, so the conduction edge can lie 0.3 eV above the cell's lowest level, and is then uncertain by about 0.1.", "definition": "A barrier is the step in energy that a carrier meets in passing from the first layer into the second, as the mean of the superlattice's two interfaces. For electrons it is the second layer's conduction edge less the first's, and for holes the first layer's valence edge less the second's.", "barriers_eV": {"HSE06": {"electrons": 0.202, "holes": 1.013}, "HSE06 with spin–orbit coupling": {"electrons": 0.202, "holes": 1.046}}, "alignment_as_calculated": "of type I, with both carriers in the first layer, though its smaller barrier is near enough to zero for the method's error to change the type", "first_layer": {"material": "Ge", "cell": "four atoms", "unstrained_a_by_Vegards_law_A": 5.65, "mean_strain_in_plane_percent": 0.0, "strain_along_growth_axis_percent": -0.0, "mean_tensile_stress_in_plane_GPa": -0.1, "mean_bond_lengths_A": {"Ge–Ge": 2.447}, "band_gap_eV": {"HSE06": 0.812, "HSE06 with spin–orbit coupling": 0.716}, "HSE06_valleys_above_conduction_edge_eV": {"L": [-0.0, -0.0, 0.0, 0.0], "Γ": [0.09], "Δ": [0.24, 0.24, 0.24], "X": [0.44, 0.44, 0.44]}, "r2SCAN_splitting_of_top_two_valence_bands_eV": 0.0, "structure_before_relaxing": {"cell_A": [[3.995, 0.0, 0.0], [0.0, 5.65, 0.0], [0.0, 0.0, 3.995]], "symbols": ["Ge", "Ge", "Ge", "Ge"], "positions_A": [[0.0, 0.0, 0.999], [0.0, 1.412, 2.996], [1.998, 2.825, 2.996], [1.998, 4.238, 0.999]]}, "structure_after_relaxing": {"cell_A": [[3.995, 0.0, 0.0], [0.0, 5.65, 0.0], [0.0, 0.0, 3.995]], "symbols": ["Ge", "Ge", "Ge", "Ge"], "positions_A": [[0.0, 0.0, 0.999], [0.0, 1.412, 2.996], [1.998, 2.825, 2.996], [1.998, 4.238, 0.999]]}}, "second_layer": {"material": "Al0.5625Ga0.4375As0.75P0.25", "cell": "one special quasirandom structure of 32 atoms", "unstrained_a_by_Vegards_law_A": 5.607, "mean_strain_in_plane_percent": 0.77, "strain_along_growth_axis_percent": -0.42, "mean_tensile_stress_in_plane_GPa": 1.3, "mean_bond_lengths_A": {"Al–As": 2.454, "Al–P": 2.386, "Ga–As": 2.452, "Ga–P": 2.396}, "band_gap_eV": {"HSE06": 2.027, "HSE06 with spin–orbit coupling": 1.965}, "HSE06_valleys_above_conduction_edge_eV": {"X": [0.0, 0.0, 0.0], "Δ": [0.08, 0.08, 0.09], "Γ": [0.26], "L": [0.3, 0.3, 0.41, 0.41]}, "splitting_of_top_two_valence_bands_from_its_parents_under_this_strain_eV": 0.063, "small_cells_own_highest_level_above_the_valence_edge_eV": 0.013, "structure_before_relaxing": {"cell_A": [[7.99, 0.0, 0.0], [0.0, 11.3, 0.0], [0.0, 0.0, 7.893]], "symbols": ["Al", "As", "Al", "As", "Ga", "P", "Ga", "P", "Al", "As", "Ga", "As", "Al", "As", "Ga", "As", "Ga", "As", "Al", "As", "Ga", "As", "Al", "P", "Al", "As", "Al", "As", "Ga", "As", "Al", "P"], "positions_A": [[0.0, 0.0, 0.987], [0.0, 1.412, 2.96], [1.998, 2.825, 2.96], [1.998, 4.238, 0.987], [0.0, 0.0, 4.933], [0.0, 1.412, 6.907], [1.998, 2.825, 6.907], [1.998, 4.238, 4.933], [0.0, 5.65, 0.987], [0.0, 7.062, 2.96], [1.998, 8.475, 2.96], [1.998, 9.888, 0.987], [0.0, 5.65, 4.933], [0.0, 7.062, 6.907], [1.998, 8.475, 6.907], [1.998, 9.888, 4.933], [3.995, 0.0, 0.987], [3.995, 1.412, 2.96], [5.993, 2.825, 2.96], [5.993, 4.238, 0.987], [3.995, 0.0, 4.933], [3.995, 1.412, 6.907], [5.993, 2.825, 6.907], [5.993, 4.238, 4.933], [3.995, 5.65, 0.987], [3.995, 7.062, 2.96], [5.993, 8.475, 2.96], [5.993, 9.888, 0.987], [3.995, 5.65, 4.933], [3.995, 7.062, 6.907], [5.993, 8.475, 6.907], [5.993, 9.888, 4.933]]}, "structure_after_relaxing": {"cell_A": [[7.99, 0.0, 0.0], [0.0, 11.3, 0.0], [0.0, 0.0, 7.896]], "symbols": ["Al", "As", "Al", "As", "Ga", "P", "Ga", "P", "Al", "As", "Ga", "As", "Al", "As", "Ga", "As", "Ga", "As", "Al", "As", "Ga", "As", "Al", "P", "Al", "As", "Al", "As", "Ga", "As", "Al", "P"], "positions_A": [[-0.004, 0.055, 0.942], [-0.005, 1.429, 2.98], [1.996, 2.841, 3.016], [1.989, 4.225, 0.982], [-0.038, 0.001, 4.975], [-0.009, 1.429, 6.885], [1.956, 2.806, 6.856], [1.991, 4.228, 4.943], [-0.006, 5.656, 0.985], [-0.011, 7.055, 2.985], [1.993, 8.466, 2.97], [1.987, 9.903, 0.98], [0.003, 5.575, 4.937], [-0.012, 7.057, 6.885], [1.999, 8.456, 6.9], [1.992, 9.902, 4.942], [3.993, 0.015, 0.985], [4.001, 1.429, 2.984], [5.994, 2.853, 3.009], [6.0, 4.225, 0.978], [4.037, -0.038, 4.938], [4.003, 1.43, 6.888], [6.036, 2.82, 6.86], [5.999, 4.232, 4.942], [3.999, 5.639, 0.979], [4.007, 7.055, 2.981], [6.0, 8.513, 3.014], [6.001, 9.903, 0.98], [3.99, 5.57, 4.945], [4.008, 7.057, 6.89], [5.993, 8.505, 6.857], [6.002, 9.908, 4.942]]}}, "superlattice_before_relaxing": {"cell_A": [[7.99, 0.0, 0.0], [0.0, 11.3, 0.0], [0.0, 0.0, 31.772]], "symbols": ["Ge", "Ge", "Ge", "Ge", "Ge", "Ge", "Ge", "Ge", "Ge", "Ge", "Ge", "Ge", "Ge", "Ge", "Ge", "Ge", "Ge", "Ge", "Ge", "Ge", "Ge", "Ge", "Ge", "Ge", "Ge", "Ge", "Ge", "Ge", "Ge", "Ge", "Ge", "Ge", "Ge", "Ge", "Ge", "Ge", "Ge", "Ge", "Ge", "Ge", "Ge", "Ge", "Ge", "Ge", "Ge", "Ge", "Ge", "Ge", "Ge", "Ge", "Ge", "Ge", "Ge", "Ge", "Ge", "Ge", "Ge", "Ge", "Ge", "Ge", "Ge", "Ge", "Ge", "Ge", "Al", "As", "Al", "As", "Ga", "P", "Ga", "P", "Al", "As", "Ga", "As", "Al", "As", "Ga", "As", "Ga", "As", "Al", "As", "Ga", "As", "Al", "P", "Al", "As", "Al", "As", "Ga", "As", "Al", "P", "Al", "As", "Al", "As", "Ga", "P", "Ga", "P", "Al", "As", "Ga", "As", "Al", "As", "Ga", "As", "Ga", "As", "Al", "As", "Ga", "As", "Al", "P", "Al", "As", "Al", "As", "Ga", "As", "Al", "P"], "positions_A": [[7.99, 0.0, 0.999], [7.99, 1.412, 2.996], [1.998, 2.825, 2.996], [1.998, 4.238, 0.999], [7.99, 0.0, 4.994], [7.99, 1.412, 6.992], [1.998, 2.825, 6.992], [1.998, 4.238, 4.994], [7.99, 0.0, 8.989], [7.99, 1.412, 10.987], [1.998, 2.825, 10.987], [1.998, 4.238, 8.989], [7.99, 0.0, 12.984], [7.99, 1.412, 14.982], [1.998, 2.825, 14.982], [1.998, 4.238, 12.984], [7.99, 5.65, 0.999], [7.99, 7.062, 2.996], [1.998, 8.475, 2.996], [1.998, 9.888, 0.999], [7.99, 5.65, 4.994], [7.99, 7.062, 6.992], [1.998, 8.475, 6.992], [1.998, 9.888, 4.994], [7.99, 5.65, 8.989], [7.99, 7.062, 10.987], [1.998, 8.475, 10.987], [1.998, 9.888, 8.989], [7.99, 5.65, 12.984], [7.99, 7.062, 14.982], [1.998, 8.475, 14.982], [1.998, 9.888, 12.984], [3.995, 0.0, 0.999], [3.995, 1.412, 2.996], [5.993, 2.825, 2.996], [5.993, 4.238, 0.999], [3.995, 0.0, 4.994], [3.995, 1.412, 6.992], [5.993, 2.825, 6.992], [5.993, 4.238, 4.994], [3.995, 0.0, 8.989], [3.995, 1.412, 10.987], [5.993, 2.825, 10.987], [5.993, 4.238, 8.989], [3.995, 0.0, 12.984], [3.995, 1.412, 14.982], [5.993, 2.825, 14.982], [5.993, 4.238, 12.984], [3.995, 5.65, 0.999], [3.995, 7.062, 2.996], [5.993, 8.475, 2.996], [5.993, 9.888, 0.999], [3.995, 5.65, 4.994], [3.995, 7.062, 6.992], [5.993, 8.475, 6.992], [5.993, 9.888, 4.994], [3.995, 5.65, 8.989], [3.995, 7.062, 10.987], [5.993, 8.475, 10.987], [5.993, 9.888, 8.989], [3.995, 5.65, 12.984], [3.995, 7.062, 14.982], [5.993, 8.475, 14.982], [5.993, 9.888, 12.984], [7.986, 0.055, 16.922], [7.985, 1.429, 18.96], [1.996, 2.841, 18.997], [1.989, 4.225, 16.962], [7.952, 0.001, 20.956], [7.982, 1.429, 22.866], [1.956, 2.806, 22.837], [1.991, 4.228, 20.923], [7.985, 5.656, 16.966], [7.979, 7.055, 18.965], [1.993, 8.466, 18.95], [1.987, 9.903, 16.96], [0.003, 5.575, 20.917], [7.978, 7.057, 22.866], [1.999, 8.456, 22.88], [1.992, 9.902, 20.922], [3.993, 0.015, 16.966], [4.001, 1.429, 18.965], [5.994, 2.853, 18.989], [6.0, 4.225, 16.959], [4.037, 11.262, 20.919], [4.003, 1.43, 22.869], [6.036, 2.82, 22.841], [5.999, 4.232, 20.923], [3.999, 5.639, 16.96], [4.007, 7.055, 18.961], [6.0, 8.513, 18.994], [6.001, 9.903, 16.961], [3.99, 5.57, 20.925], [4.008, 7.057, 22.871], [5.993, 8.505, 22.838], [6.002, 9.908, 20.923], [7.986, 0.055, 24.818], [7.985, 1.429, 26.856], [1.996, 2.841, 26.893], [1.989, 4.225, 24.858], [7.952, 0.001, 28.852], [7.982, 1.429, 30.762], [1.956, 2.806, 30.733], [1.991, 4.228, 28.819], [7.985, 5.656, 24.862], [7.979, 7.055, 26.861], [1.993, 8.466, 26.846], [1.987, 9.903, 24.856], [0.003, 5.575, 28.813], [7.978, 7.057, 30.762], [1.999, 8.456, 30.776], [1.992, 9.902, 28.818], [3.993, 0.015, 24.862], [4.001, 1.429, 26.861], [5.994, 2.853, 26.885], [6.0, 4.225, 24.855], [4.037, 11.262, 28.815], [4.003, 1.43, 30.765], [6.036, 2.82, 30.737], [5.999, 4.232, 28.819], [3.999, 5.639, 24.856], [4.007, 7.055, 26.857], [6.0, 8.513, 26.89], [6.001, 9.903, 24.857], [3.99, 5.57, 28.821], [4.008, 7.057, 30.767], [5.993, 8.505, 30.734], [6.002, 9.908, 28.819]]}, "superlattice_after_relaxing": {"cell_A": [[7.99, 0.0, 0.0], [0.0, 11.3, 0.0], [0.0, 0.0, 31.772]], "symbols": ["Ge", "Ge", "Ge", "Ge", "Ge", "Ge", "Ge", "Ge", "Ge", "Ge", "Ge", "Ge", "Ge", "Ge", "Ge", "Ge", "Ge", "Ge", "Ge", "Ge", "Ge", "Ge", "Ge", "Ge", "Ge", "Ge", "Ge", "Ge", "Ge", "Ge", "Ge", "Ge", "Ge", "Ge", "Ge", "Ge", "Ge", "Ge", "Ge", "Ge", "Ge", "Ge", "Ge", "Ge", "Ge", "Ge", "Ge", "Ge", "Ge", "Ge", "Ge", "Ge", "Ge", "Ge", "Ge", "Ge", "Ge", "Ge", "Ge", "Ge", "Ge", "Ge", "Ge", "Ge", "Al", "As", "Al", "As", "Ga", "P", "Ga", "P", "Al", "As", "Ga", "As", "Al", "As", "Ga", "As", "Ga", "As", "Al", "As", "Ga", "As", "Al", "P", "Al", "As", "Al", "As", "Ga", "As", "Al", "P", "Al", "As", "Al", "As", "Ga", "P", "Ga", "P", "Al", "As", "Ga", "As", "Al", "As", "Ga", "As", "Ga", "As", "Al", "As", "Ga", "As", "Al", "P", "Al", "As", "Al", "As", "Ga", "As", "Al", "P"], "positions_A": [[7.985, 0.062, 0.974], [7.99, 1.509, 2.962], [1.996, 2.919, 2.988], [1.985, 4.252, 0.943], [7.989, 0.081, 4.959], [7.989, 1.497, 6.962], [1.997, 2.912, 6.984], [1.997, 4.327, 4.986], [7.99, 0.089, 8.966], [7.99, 1.501, 10.965], [1.998, 2.914, 10.989], [1.997, 4.323, 8.986], [7.991, 0.104, 12.968], [7.993, 1.436, 15.014], [1.995, 2.853, 14.94], [1.999, 4.339, 12.987], [7.982, 5.671, 1.046], [7.99, 7.163, 2.984], [1.994, 8.578, 2.989], [1.992, 9.929, 0.953], [7.988, 5.738, 4.976], [7.989, 7.148, 6.976], [1.996, 8.56, 6.99], [1.998, 9.971, 4.993], [7.989, 5.736, 8.973], [7.99, 7.148, 10.968], [1.997, 8.562, 10.985], [1.996, 9.974, 8.986], [7.99, 5.752, 12.97], [7.993, 7.097, 15.004], [1.999, 8.507, 14.926], [1.996, 9.989, 12.978], [3.998, 0.031, 1.029], [3.994, 1.507, 2.983], [5.992, 2.92, 2.99], [6.002, 4.242, 0.943], [3.994, 0.084, 4.976], [3.995, 1.498, 6.974], [5.992, 2.912, 6.986], [5.991, 4.324, 4.988], [3.994, 0.087, 8.973], [3.995, 1.502, 10.968], [5.993, 2.914, 10.988], [5.992, 4.323, 8.986], [3.995, 0.097, 12.963], [3.994, 1.444, 14.997], [5.997, 2.847, 14.935], [5.992, 4.337, 12.985], [4.002, 5.651, 1.027], [3.994, 7.159, 2.966], [5.995, 8.581, 2.972], [5.995, 9.924, 0.925], [3.995, 5.742, 4.969], [3.995, 7.148, 6.972], [5.992, 8.562, 6.986], [5.99, 9.969, 4.984], [3.995, 5.737, 8.971], [3.995, 7.15, 10.966], [5.993, 8.563, 10.989], [5.993, 9.975, 8.986], [3.996, 5.754, 12.968], [3.994, 7.096, 15.006], [5.993, 8.504, 14.938], [5.995, 9.988, 12.987], [7.987, -0.037, 16.987], [7.984, 1.346, 19.01], [2.0, 2.749, 19.022], [1.998, 4.186, 17.015], [7.951, -0.079, 20.994], [7.982, 1.35, 22.897], [1.955, 2.725, 22.851], [1.99, 4.147, 20.94], [7.989, 5.617, 16.963], [7.978, 6.968, 18.996], [1.998, 8.368, 18.964], [2.003, 9.838, 16.994], [0.003, 5.491, 20.943], [7.978, 6.976, 22.885], [2.0, 8.376, 22.883], [1.992, 9.824, 20.927], [3.996, -0.016, 16.945], [4.004, 1.343, 18.987], [5.992, 2.764, 19.008], [5.993, 4.189, 17.0], [4.039, 11.184, 20.939], [4.003, 1.351, 22.887], [6.037, 2.74, 22.852], [6.001, 4.15, 20.936], [3.997, 5.616, 16.967], [4.009, 6.966, 19.006], [5.996, 8.414, 19.023], [5.987, 9.837, 17.013], [3.991, 5.482, 20.957], [4.01, 6.977, 22.893], [5.994, 8.423, 22.848], [6.003, 9.828, 20.937], [7.987, -0.028, 24.838], [7.986, 1.348, 26.871], [1.997, 2.758, 26.887], [1.99, 4.148, 24.863], [7.954, -0.09, 28.86], [7.987, 1.366, 30.75], [1.945, 2.778, 30.759], [1.991, 4.142, 28.801], [7.986, 5.576, 24.879], [7.979, 6.977, 26.878], [1.993, 8.386, 26.844], [1.986, 9.823, 24.856], [0.006, 5.479, 28.817], [7.985, 6.993, 30.752], [1.997, 8.421, 30.814], [1.992, 9.813, 28.812], [3.994, -0.067, 24.875], [4.002, 1.349, 26.874], [5.996, 2.769, 26.877], [6.0, 4.148, 24.857], [4.036, 11.172, 28.824], [3.997, 1.382, 30.754], [6.043, 2.77, 30.736], [6.0, 4.149, 28.798], [3.999, 5.559, 24.874], [4.007, 6.977, 26.871], [6.0, 8.43, 26.88], [6.003, 9.824, 24.857], [3.988, 5.477, 28.826], [4.0, 6.997, 30.752], [5.996, 8.448, 30.727], [6.003, 9.823, 28.796]]}, "run_times": ["r²SCAN+rVV10 relaxation of a strained layer in VASP, 2 runs (4 to 32 atoms): 65 to 1,142 s each on 16 vCPUs (AMD EPYC, Intel Xeon).", "r²SCAN and HSE06 levels of a strained layer in VASP, 2 runs (4 to 32 atoms): 246 to 1,382 s each on 16 vCPUs (AMD EPYC, Intel Xeon).", "r²SCAN levels of a strained layer, without and with spin–orbit coupling, in VASP, 2 runs (4 to 32 atoms): 62 to 499 s each on 16 vCPUs (AMD EPYC, Intel Xeon).", "r²SCAN relaxation of the superlattice in VASP (128 atoms): 4,036 s on 60 vCPUs (AMD EPYC)."]}